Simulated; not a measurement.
{"formula": "TlAl3(BO3)4", "space_group": "R32", "property": "Bader charges", "method": {"name": "r²SCAN, with Bader's analysis of the density", "program": "our DFT code", "known_error": "In our tests on over 100 crystals, our DFT code's and VASP's mean charges of an element differed by 0.01 e in the median, and by about 0.3 e at most, in perchlorates, where our DFT code's match a calculation with all the electrons."}, "notes": ["Sites are numbered by element in the order of the structure's list, and are given only where an element's atoms differ by 0.05 e or more.", "A Bader charge is not an oxidation state: in a salt it's usually smaller, and in an alloy it also counts how the atoms share the space.", "Our own script averages the atoms' charges, and gives any maximum of the density on a bond between two like atoms of a non-metal or metalloid to those atoms.", "The values leave out spin–orbit coupling.", "The remaining notes are on the crystal's structure and ground state.", "The gap in r²SCAN is typically 20 to 30% too narrow, by our tests."], "values": {"mean_charges_e": {"Tl": 1.72, "Al": 2.61, "B": 2.43, "O": -1.61}, "charges_of_unlike_sites_e": {"O1": -1.68, "O2": -1.68, "O3": -1.54}, "mean_basin_volumes_Å3": {"Tl": 15.0, "Al": 3.2, "B": 1.4, "O": 12.4}}, "structure": {"cell": {"a": 9.303, "c": 7.169}, "sites": [["Tl", "3a", 0, 0, 0], ["Al", "9d", 0.557, 0, 0], ["B", "3b", 0, 0, 0.5], ["B", "9e", 0.4454, 0, 0.5], ["O", "9e", 0.5923, 0, 0.5], ["O", "9e", 0.8516, 0, 0.5], ["O", "18f", 0.0332, 0.2184, 0.1862]], "relaxed_in": "r²SCAN", "starting_structure": "a calculated one from the Alexandria database"}, "ground_state": {"method": "r²SCAN", "program": "our DFT code", "energy_above_hull_meV_per_atom": 0, "magnetic_order": "none"}, "run_times": {"this_property": ["Our DFT code, r²SCAN single point with Bader charges (20 atoms, 208 k-points): 48 s on 4 vCPUs (Intel Xeon)."]}}